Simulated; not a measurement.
{"material": "amorphous Ti₀.₈Si₀.₂O₂ on SiGe", "family": "amorphous insulators on silicon, germanium and other cubic channels", "design": {"channel": "SiGe", "host": "Ti", "guest": "Si", "share": 0.2, "nitrogen": 0}, "what": "one cell of amorphous Ti₀.₈Si₀.₂O₂", "formula": "Ti28O70Si7", "method": "Quenched from the melt with the learned potential PET-MAD, which also gave the vibrations, and relaxed with its cell in r²SCAN (our DFT code). The gap with vibrations is from one snapshot, so its difference from the gap at rest is noisy. A gap is at Γ. It passes over one filled level for every 20 anions, and up to as many empty ones that are spread over fewer than ten atoms. Our DFT code is version 0.2.0, and VASP is version 6.6.1, in our patched build r10. PET-MAD gives forces in two ways, as the gradient of its energy and by a quicker direct prediction, which needn't agree with it. This cell was quenched with the gradient, and the glasses in the method's own check against measurements with the direct forces. The optical permittivity is from r²SCAN in VASP.", "check_against_measurements": {"summary": "This method failed its check, against internal photoemission from one group on 12 channels and photoemission from seven groups on silicon. Between channels, a change in the insulator's conduction edge over the channel's valence edge was 0.68 eV off (root mean square), where 0.5 was allowed and predicting no change gives 0.70. A change of insulator was 0.69 eV off for electrons, against 0.64, and 0.87 for holes, against 0.92. Without silica, both were about twice as far off as predicting no change. Against internal photoemission, the conduction edges of insulators other than silica lay 0.5 eV too low on silicon, on average, and 0.5 eV too high on germanium. Barriers for holes were 0.7 eV too high on average, and Al₂O₃'s and HfO₂'s on silicon 0.9 to 2.3 eV too high. Nine of the alloy channels weren't compared, SiGe among them. The channel's gap, which the barrier for electrons subtracts, is unchecked, as are the density, the permittivity and the bonds.", "properties": {}}, "caveats": ["By our own rule, a cell is partly crystallised if its cations' strongest Bragg peak is over half a perfect crystal's. Glassy ones have 0.15 to 0.4 of it, and some lie between.", "The hybrid's gaps of these glasses can miss those of real films by about 2 eV either way. Silica's is 9.9 eV against a measured 8.9 (Afanas'ev and Stesmans, 2000)."], "quench_ps": 13.8, "partly_crystallised": false, "density_g_cm3": 2.816, "optical_permittivity_zz": 3.623, "gap_ev": {"r2scan": 3.588, "hse06": 4.795, "dielectric_dependent_pbe0": 5.82, "dielectric_dependent_pbe0_with_vibrations": 5.485}, "cations": {"Si": {"anions_around": 4.0, "median_bond_angstrom": 1.627}, "Ti": {"anions_around": 4.893, "median_bond_angstrom": 1.875}}, "largest_force_left_ev_angstrom": 0.038, "structure_from_learned_potential": {"lattice_angstrom": [[11.637, 0.0, 0.0], [0.0, 11.637, 0.0], [0.0, 0.0, 11.637]], "sites_fractional": [["O", 0.1849, 0.9931, 0.6105], ["Ti", 0.2965, 0.8911, 0.6782], ["Ti", 0.2237, 0.572, 0.2763], ["O", 0.4733, 0.9573, 0.9533], ["Si", 0.0824, 0.9848, 0.7034], ["O", 0.4255, 0.9692, 0.6752], ["O", 0.1064, 0.2386, 0.5533], ["Si", 0.9511, 0.4594, 0.2565], ["O", 0.9749, 0.5172, 0.8696], ["O", 0.3994, 0.3669, 0.7653], ["Ti", 0.5039, 0.4796, 0.3021], ["O", 0.7958, 0.6951, 0.8265], ["O", 0.3725, 0.5662, 0.2466], ["Ti", 0.8269, 0.8756, 0.2803], ["O", 0.5752, 0.251, 0.6083], ["O", 0.6744, 0.8275, 0.2416], ["O", 0.9897, 0.3797, 0.151], ["O", 0.346, 0.1295, 0.2114], ["O", 0.1612, 0.4065, 0.003], ["Ti", 0.8593, 0.8344, 0.7624], ["O", 0.4735, 0.6222, 0.8677], ["O", 0.0218, 0.582, 0.2457], ["Ti", 0.4916, 0.577, 0.0226], ["O", 0.4257, 0.4329, 0.0008], ["O", 0.646, 0.5791, 0.9733], ["O", 0.7861, 0.5618, 0.5127], ["O", 0.7815, 0.1609, 0.7058], ["Ti", 0.7221, 0.2497, 0.9931], ["O", 0.3391, 0.1665, 0.5987], ["O", 0.9581, 0.3986, 0.3826], ["O", 0.0196, 0.0936, 0.7617], ["Ti", 0.7104, 0.12, 0.2604], ["Ti", 0.1589, 0.7811, 0.8996], ["Ti", 0.6245, 0.5872, 0.5347], ["O", 0.4436, 0.7245, 0.0476], ["O", 0.615, 0.7381, 0.5387], ["O", 0.6571, 0.1023, 0.9497], ["O", 0.4703, 0.3338, 0.264], ["Ti", 0.3381, 0.6331, 0.5256], ["O", 0.332, 0.559, 0.6595], ["Ti", 0.737, 0.5232, 0.1054], ["O", 0.6999, 0.1797, 0.3974], ["O", 0.2881, 0.3707, 0.5565], ["O", 0.2567, 0.207, 0.3925], ["O", 0.3167, 0.7801, 0.5688], ["O", 0.633, 0.4551, 0.4058], ["Ti", 0.5357, 0.8984, 0.2722], ["Si", 0.3029, 0.4251, 0.6844], ["O", 0.6126, 0.0459, 0.5906], ["O", 0.8607, 0.2062, 0.937], ["Ti", 0.87, 0.1089, 0.8163], ["Ti", 0.7068, 0.1909, 0.5656], ["O", 0.0366, 0.1758, 0.3385], ["O", 0.6775, 0.2262, 0.1517], ["Ti", 0.2448, 0.8677, 0.1772], ["Ti", 0.1825, 0.1407, 0.2697], ["O", 0.5885, 0.794, 0.8204], ["Ti", 0.6261, 0.6428, 0.8194], ["O", 0.0534, 0.6866, 0.0321], ["O", 0.1541, 0.2221, 0.1385], ["Ti", 0.6315, 0.8973, 0.5303], ["Ti", 0.4667, 0.3207, 0.8996], ["O", 0.8345, 0.9554, 0.8479], ["O", 0.1805, 0.415, 0.7511], ["O", 0.9034, 0.0956, 0.513], ["Ti", 0.7913, 0.4372, 0.4288], ["Ti", 0.9203, 0.649, 0.9268], ["O", 0.5836, 0.5332, 0.176], ["O", 0.8215, 0.3114, 0.5238], ["Si", 0.2456, 0.2408, 0.5251], ["O", 0.7741, 0.8679, 0.6293], ["O", 0.3923, 0.8631, 0.2202], ["Ti", 0.4726, 0.1934, 0.1854], ["Si", 0.1265, 0.3559, 0.1267], ["O", 0.4703, 0.5775, 0.4543], ["Si", 0.5214, 0.0843, 0.9342], ["Ti", 0.1293, 0.4903, 0.8756], ["Ti", 0.4764, 0.1252, 0.6561], ["O", 0.4636, 0.1885, 0.0195], ["O", 0.6173, 0.5587, 0.6864], ["O", 0.165, 0.7283, 0.2195], ["O", 0.1714, 0.9841, 0.2434], ["Ti", 0.4545, 0.8013, 0.9073], ["O", 0.8134, 0.4884, 0.2588], ["O", 0.5621, 0.0557, 0.2356], ["Ti", 0.8827, 0.9409, 0.5203], ["O", 0.7406, 0.9373, 0.4257], ["O", 0.9335, 0.7942, 0.1943], ["O", 0.1945, 0.63, 0.8708], ["O", 0.1903, 0.4269, 0.2297], ["Si", 0.0306, 0.7017, 0.1685], ["O", 0.9373, 0.8644, 0.4033], ["O", 0.2131, 0.8577, 0.0255], ["O", 0.6175, 0.3274, 0.8961], ["O", 0.4756, 0.1494, 0.8162], ["O", 0.7742, 0.3966, 0.0409], ["O", 0.1565, 0.909, 0.7957], ["O", 0.8272, 0.0191, 0.2256], ["Ti", 0.9777, 0.2321, 0.4658], ["O", 0.3247, 0.8028, 0.821], ["O", 0.2224, 0.5903, 0.4281], ["O", 0.8452, 0.6261, 0.0624], ["O", 0.9793, 0.9005, 0.654], ["O", 0.5143, 0.902, 0.4211], ["O", 0.9954, 0.7732, 0.8473]]}, "structure_after_r2scan": {"lattice_angstrom": [[11.646, 0.122, -0.028], [0.122, 11.597, 0.063], [-0.028, 0.063, 11.6]], "sites_fractional": [["O", 0.1831, 0.9926, 0.6076], ["Ti", 0.2971, 0.8915, 0.6769], ["Ti", 0.2222, 0.5698, 0.2786], ["O", 0.4759, 0.9563, 0.9584], ["Si", 0.0807, 0.9841, 0.7005], ["O", 0.4267, 0.9669, 0.6745], ["O", 0.1039, 0.2387, 0.5562], ["Si", 0.9516, 0.4613, 0.2583], ["O", 0.9771, 0.5166, 0.869], ["O", 0.3995, 0.364, 0.7627], ["Ti", 0.5039, 0.4809, 0.3018], ["O", 0.7977, 0.6952, 0.8242], ["O", 0.3707, 0.5665, 0.248], ["Ti", 0.8262, 0.8755, 0.2776], ["O", 0.5687, 0.2524, 0.606], ["O", 0.6746, 0.8274, 0.2416], ["O", 0.9901, 0.383, 0.1518], ["O", 0.3446, 0.132, 0.2125], ["O", 0.1648, 0.4077, 0.0063], ["Ti", 0.8604, 0.8346, 0.7615], ["O", 0.4762, 0.6209, 0.8631], ["O", 0.0221, 0.5832, 0.2482], ["Ti", 0.4925, 0.5756, 0.0181], ["O", 0.4268, 0.4318, 0.0], ["O", 0.6483, 0.5823, 0.9723], ["O", 0.7862, 0.5634, 0.5135], ["O", 0.7776, 0.1625, 0.7067], ["Ti", 0.7236, 0.2491, 0.994], ["O", 0.3347, 0.1667, 0.6075], ["O", 0.9592, 0.3989, 0.3845], ["O", 0.0175, 0.0939, 0.7578], ["Ti", 0.7108, 0.1211, 0.2611], ["Ti", 0.1576, 0.7794, 0.9002], ["Ti", 0.6245, 0.5888, 0.534], ["O", 0.4397, 0.7218, 0.0452], ["O", 0.6144, 0.7405, 0.5392], ["O", 0.6594, 0.1003, 0.9582], ["O", 0.4701, 0.3353, 0.2658], ["Ti", 0.3378, 0.6338, 0.5246], ["O", 0.3305, 0.5581, 0.6588], ["Ti", 0.737, 0.5237, 0.105], ["O", 0.6986, 0.1817, 0.3982], ["O", 0.2845, 0.3705, 0.5547], ["O", 0.256, 0.2008, 0.3967], ["O", 0.3172, 0.7814, 0.5668], ["O", 0.6344, 0.4552, 0.4062], ["Ti", 0.536, 0.9012, 0.2699], ["Si", 0.301, 0.4241, 0.6825], ["O", 0.6118, 0.0476, 0.5901], ["O", 0.8619, 0.2045, 0.9376], ["Ti", 0.8699, 0.1088, 0.8159], ["Ti", 0.7025, 0.1938, 0.5654], ["O", 0.0364, 0.1764, 0.34], ["O", 0.6799, 0.2297, 0.1534], ["Ti", 0.2455, 0.8662, 0.1771], ["Ti", 0.1807, 0.1385, 0.2723], ["O", 0.5884, 0.7957, 0.8172], ["Ti", 0.6281, 0.6441, 0.8171], ["O", 0.0558, 0.682, 0.0323], ["O", 0.1509, 0.22, 0.1393], ["Ti", 0.6319, 0.8994, 0.5287], ["Ti", 0.4677, 0.3201, 0.8987], ["O", 0.8346, 0.9554, 0.847], ["O", 0.1804, 0.4147, 0.7515], ["O", 0.9041, 0.0935, 0.5127], ["Ti", 0.7919, 0.4389, 0.4296], ["Ti", 0.921, 0.6477, 0.9274], ["O", 0.5828, 0.5319, 0.1739], ["O", 0.8201, 0.3107, 0.5242], ["Si", 0.2426, 0.2397, 0.5278], ["O", 0.7747, 0.8685, 0.6271], ["O", 0.3942, 0.8627, 0.2173], ["Ti", 0.4695, 0.1957, 0.1865], ["Si", 0.1268, 0.356, 0.1291], ["O", 0.4713, 0.5794, 0.4541], ["Si", 0.5245, 0.0827, 0.9385], ["Ti", 0.1315, 0.491, 0.8766], ["Ti", 0.4759, 0.1239, 0.6575], ["O", 0.463, 0.1884, 0.0197], ["O", 0.6186, 0.5574, 0.6853], ["O", 0.1656, 0.7273, 0.2197], ["O", 0.1716, 0.9817, 0.2456], ["Ti", 0.4556, 0.8022, 0.9062], ["O", 0.8138, 0.4918, 0.2597], ["O", 0.5623, 0.0595, 0.2346], ["Ti", 0.8824, 0.939, 0.5176], ["O", 0.7398, 0.9403, 0.423], ["O", 0.9346, 0.7971, 0.1891], ["O", 0.1986, 0.6294, 0.8706], ["O", 0.1908, 0.4233, 0.2338], ["Si", 0.0321, 0.702, 0.1681], ["O", 0.9358, 0.8594, 0.401], ["O", 0.2101, 0.8578, 0.0257], ["O", 0.6186, 0.3266, 0.8951], ["O", 0.4823, 0.1462, 0.8169], ["O", 0.775, 0.3962, 0.0418], ["O", 0.1556, 0.908, 0.7941], ["O", 0.8288, 0.0206, 0.2244], ["Ti", 0.976, 0.2315, 0.4676], ["O", 0.3256, 0.8036, 0.8212], ["O", 0.2206, 0.5907, 0.43], ["O", 0.847, 0.625, 0.0632], ["O", 0.9799, 0.8986, 0.6524], ["O", 0.5139, 0.9063, 0.4188], ["O", 0.9955, 0.7734, 0.8486]]}, "run_times": ["r²SCAN and HSE06 on the channel's crystal in our DFT code (8 atoms): 40 s on 16 vCPUs (AMD EPYC).", "melt and quench of the insulator on the channel with PET-MAD, 10 runs (224 atoms): 943 to 1,345 s each on 16 vCPUs (AMD EPYC).", "r²SCAN relaxation of the stack in our DFT code, 10 runs (224 atoms): 167 to 336 s each on 16 vCPUs (AMD EPYC).", "melt, quench and vibrations of the glass with PET-MAD, on its energy's gradient, 6 runs (105 atoms): 3,309 to 5,382 s each on 4 vCPUs (AMD EPYC, Intel Xeon).", "r²SCAN relaxation of the glass in our DFT code, 6 runs (105 atoms): 160 to 700 s each on 16 vCPUs (AMD EPYC).", "levels of the glass in our DFT code, once with HSE06 and twice with dielectric-dependent PBE0, 6 runs (105 atoms): 289 to 649 s each on 16 vCPUs (AMD EPYC, Intel Xeon)."]}